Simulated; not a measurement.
{"property": "capture of carriers at a defect's level", "host": "Hf₀.₅Zr₀.₅O₂ in hafnia's polar orthorhombic form, with Hf and Zr in alternate (001) planes", "formula": "HfZrO4", "space_group": "Pc", "defect": "Mg on a site of Hf", "symbol": "Mg_Hf", "level": "(+1/0)", "method": "Every value is calculated by DFT, and not measured, in our plane-wave PAW DFT code. Each is under its method's name: the screened hybrid HSE06; DD-r²SCAN, which is r²SCAN with a share of 1/ε∞ = 0.205 of unscreened exact exchange; the middle-range hybrid HISS; or plain r²SCAN, whose gap is too narrow. The cell has 144 sites, on r²SCAN's lattice, with one mean-value k-point and smooth cutoffs centred on 510 eV (HSE06 and HISS) and 540 eV (DD-r²SCAN and r²SCAN). Each charge's start came from a search of many sites, shapes and spins in r²SCAN and HSE06, on an earlier build. HSE06 relaxed those starts. To find two states that a downhill path joins, one charge's structure is then given the other charge and relaxed. Each method relaxed both states at those spins, and followed each along the line through the minima, with closed shells kept unpolarised. Lower electronic states were searched for at both minima's structures, and not at the other points. The points take a looser SCF tolerance than the default, which moved a test's energy by under 0.2 meV. Where the carrier leaves its orbital on the defect, the difference of the two curves is extended as a straight line. Levels have Kumagai and Oba's correction (Phys. Rev. B 89, 195205), and count from that method's own band edges. The ions beyond the cell are added, as a second vibration that a point charge displaces, to the relaxation energies, Huang–Rhys factors, light, barriers and cross-sections. Cross-sections follow Alkauskas, Yan and Van de Walle (Phys. Rev. B 90, 075202), on each method's anharmonic curves. All take HSE06's electron–phonon coupling with the bands within 26 meV of the edge, uncorrected for the cell's charge, and a point charge's Sommerfeld factor at HSE06's harmonic mean mass. That analysis is by our own code. There is no spin–orbit coupling, dispersion term, vibrational entropy or narrowing of the gap by vibrations.", "lab_check": {"result": "This kind missed most of the marks that were set before it was compared with measurements. Only its levels passed. The figures are HSE06's, mostly for Si, Ge and GaN, and no gate oxide or silicon nitride was checked.", "levels": "Passed in HSE06 and DD-r²SCAN, and missed in the other two. 55 of 57 were found, and missed by 0.13 eV on average (10% of the gap), and by up to 0.67. DD-r²SCAN's missed by 0.13, HISS's by 0.18 and r²SCAN's by 0.28. Differences within a host missed by 0.14 eV, which is 90% of their mean size, though those over 0.2 eV had the right sign in 93% of pairs. The only three in oxides (Ga₂O₃ and ZnO) were all about 0.4 eV too shallow (34 to 71% of their depth). HSE06's gaps of GaN and AlN are 8% too narrow, and the other hybrids' 5 to 16% too wide. Oxides' gaps may be further off.", "relaxation_energies": "Missed. 20 were too large by 0.17 eV on average (53% of the measured mean), as an offset and not a factor, and the other hybrids' were larger still. In GaN about 0.07 eV of that comes from how the measured ones are defined. Changes within a host were good to 28%, and those over 0.1 eV had the right sign in 96% of pairs. Ten phonon energies were 37% too low, largely as they leave out the ions beyond the cell.", "light": "Missed. All 16 energies were too low, by 0.45 eV on average (17%; DD-r²SCAN's missed by 12% and HISS's by 11%) and by up to 1.3 in ZnO, though changes over 0.2 eV within a host all had the right sign. Ten widths in GaN were within 11% on average, but their order was unreliable.", "cross_sections": "Missed badly. 30 of 44 got a value. The 16 that release under three times their relaxation energy were off by a median factor of 10, and by up to 10⁵. The other 14 were off by a median factor of about 6,000, and by up to 10¹⁰ or more, nearly all too low, as were all 7 at attractive centres.", "barriers": "Missed. The cross-sections' own had a value for only 11, which missed by 0.02 eV on average, or as much as their size. Of the 16 classical barriers on the curves, 8 were under 0.1 eV, and the rest were 0.12 to 2.3 eV. So a high barrier or a small cross-section here doesn't show that the real capture is slow."}, "known_error": "A random sample, of 69 levels of 25 defects, was repeated in HSE06 in a cell about twice as large, at one k-point. In gaps over 2 eV the levels moved by 0.3% of the gap on average, the relaxation energies by 1.5% of their mean and the barriers by 5% of theirs. In narrower gaps those were 1.3%, 7% and 27%, the last mostly in a few cases. Cross-sections typically moved under twofold, but at worst by over 10⁵ (in Ge). By the later, fuller set of those repeats, about one in nine distances between the minima, and one in seven Huang–Rhys factors, moved by 10% or more. Searching 26 crossings in all coordinates changed their barriers by about 20% of their mean, and lowered 5 by over 0.1 eV. In a small cell, VASP's HSE06 repeated 172 sums of the two relaxation energies to 0.3% of their mean in the wider gaps, and to 0.5% in the narrower. In one more it ended in another electronic state, and was 55% higher. A barrier that rests on an extended curve is rough. Searching 61 defects again, with three times the random moves, found a lower state at 7 of their 183 stable charges (4%).", "definitions": "Q is the mass-weighted distance along the straight line from the higher charge's minimum (x = 0) to the lower's (x = 1). A charge's relaxation energy is its energy at the other's structure above its own minimum. Its phonon energy is from the cell's curvature along Q about that minimum, and its Huang–Rhys factor counts the phonons in its relaxation. A barrier on the curves is the least classical energy at which the two states meet, with the carrier at its band's edge. Tunnelling or a crossing off the line can make a real activation energy far lower, and a repulsive centre's field adds to it. Marcus's is (released − λ)²/4λ, for the mean relaxation energy λ, where the two are within twofold. A capture is inverted if it releases more than the final charge's relaxation energy. Light's energies are vertical ones, between the level and that band's edge. They're given where they lie in the gap and both charges keep the carrier on the defect, and don't show that it glows. A width is at half height, for a Gaussian. It takes one vibration along the line for all those in the cell, and so is narrower than they would give wherever soft and stiff ones both take part. A cross-section is for direct capture by many phonons alone, into one final structure, and is the coefficient over √(3kT/m), with the density-of-states mass. It leaves out capture through excited or hydrogen-like states, other vibrations, Auger capture and light, so a real one can be far larger. The carrier is taken to be in its band, though many oxides trap holes by themselves. A host's atom between the sites, with an empty site beside it, has sometimes just swung aside by about 1 Å, with its bonds whole. A small v is a vacancy.", "notes_with_values_in_HSE06_unless_they_name_another_method": ["In this host HSE06 traps a hole with no defect, about 0.35 eV from its band's edge. So a defect binds one only by as much as its level is deeper than that.", "Some of these results are doubtful; see the notes after them."], "band_gap_eV": {"HSE06": 5.62, "DD-r²SCAN": 6.33, "HISS": 6.49, "r²SCAN": 4.47}, "level_above_valence_band_eV": {"HSE06": 0.81, "DD-r²SCAN": 1.21, "HISS": 1.36, "r²SCAN": 0.13}, "distance_between_the_minima_u½Å": {"HSE06": 2.79, "DD-r²SCAN": 2.85, "HISS": 2.94, "r²SCAN": 2.41}, "longest_move_of_an_atom_Å": {"HSE06": 0.19, "DD-r²SCAN": 0.19, "HISS": 0.21, "r²SCAN": 0.21}, "part_of_each_relaxation_energy_from_ions_beyond_the_cell_eV": 0.29, "states": [{"charge": 1, "net_spin_μB": 1, "structure_in_HSE06": "One O lies between the sites, with 1 O at 1.44 Å, 1 Mg at 2.02 Å and 1 Zr at 2.13 Å. One Mg lies 0.30 Å from a 7-fold site of Hf, with 6 O at 1.96 to 2.29 Å. A 4-fold site of O is empty, 1.28 Å from the O and 2.38 Å from the Mg. Those two atoms are 2.02 Å apart. Of the host's other atoms, these have drawn together: Zr–O from 3.23 to 2.50 Å.", "relaxation_is_a_rough_one_from_an_extended_curve_in": "HSE06, DD-r²SCAN and r²SCAN", "relaxation_energy_eV": {"HSE06": 1.26, "DD-r²SCAN": 1.4, "HISS": 1.55, "r²SCAN": 0.89}, "phonon_energy_meV": {"HSE06": 34, "DD-r²SCAN": 34, "HISS": 35, "r²SCAN": 32}, "Huang_Rhys_factor": {"HSE06": 32.0, "DD-r²SCAN": 36.0, "HISS": 39.0, "r²SCAN": 22.0}}, {"charge": 0, "net_spin_μB": 0, "structure_in_HSE06": "One O lies between the sites, with 1 O at 1.44 Å, 1 Mg at 2.02 Å and 1 Zr at 2.10 Å. One Mg lies on a 7-fold site of Hf, with 7 O at 1.96 to 2.52 Å. A 4-fold site of O is empty, 1.26 Å from the O and 2.34 Å from the Mg. Those two atoms are 2.02 Å apart. Of the host's other atoms, these have drawn together: Zr–O from 3.23 to 2.51 Å.", "relaxation_energy_eV": {"HSE06": 1.51, "DD-r²SCAN": 1.57, "HISS": 1.67, "r²SCAN": 1.26}, "phonon_energy_meV": {"HSE06": 38, "DD-r²SCAN": 38, "HISS": 39, "r²SCAN": 39}, "Huang_Rhys_factor": {"HSE06": 36.0, "DD-r²SCAN": 37.0, "HISS": 39.0, "r²SCAN": 29.0}}], "electron_capture": {"reaction": "Mg_Hf(+1) + e⁻ → Mg_Hf(0)", "centre": "attractive", "energy_released_eV": {"HSE06": 4.81, "DD-r²SCAN": 5.12, "HISS": 5.14, "r²SCAN": 4.33}, "Marcus's_barrier_eV": {"HSE06": 2.12, "DD-r²SCAN": 2.22, "HISS": 1.94, "r²SCAN": 2.47}, "emitted_light_eV": {"HSE06": 3.3, "DD-r²SCAN": 3.54, "HISS": 3.47, "r²SCAN": 3.07}, "its_width_at_0_K_eV": {"HSE06": 0.61, "DD-r²SCAN": 0.62, "HISS": 0.63, "r²SCAN": 0.6}, "doubts_on_the_cross_section": "In HSE06 the capture releases over three times its relaxation energy, where one vibration gives far too little, and other routes usually take over. An attractive centre often captures much faster through its hydrogen-like states.", "direct_multiphonon_cross_section_at_300_K_cm²": {"HSE06": "under 1e-24", "DD-r²SCAN": "under 1e-24", "HISS": "under 1e-24", "r²SCAN": "under 1e-24"}, "in_HSE06": {"coupling_eV_per_u½Å": 0.0072, "coupling_taken_at": "Mg_Hf(+1)", "Sommerfeld_factor_at_300_K": 9.2}}, "hole_capture": {"reaction": "Mg_Hf(0) + h⁺ → Mg_Hf(+1)", "centre": "neutral", "energy_released_eV": {"HSE06": 0.81, "DD-r²SCAN": 1.21, "HISS": 1.36, "r²SCAN": 0.13}, "barrier_rests_on_an_extended_curve_in": "HSE06, DD-r²SCAN and r²SCAN", "barrier_on_the_curves_eV": {"HSE06": 0.05, "DD-r²SCAN": 0.01, "HISS": 0.01}, "Marcus's_barrier_eV": {"HSE06": 0.06, "DD-r²SCAN": 0.01, "HISS": 0.01, "r²SCAN": 0.21}, "absorbed_light_that_frees_the_carrier_eV": {"HSE06": 2.32, "DD-r²SCAN": 2.79, "HISS": 3.02, "r²SCAN": 1.4}, "direct_multiphonon_cross_section_at_300_K_cm²": {"HSE06": 1.8e-15, "DD-r²SCAN": 8.1e-15, "HISS": 8.2e-15, "r²SCAN": 9.5e-18}, "its_range_among_the_hybrids_in_decades": 0.7, "in_HSE06": {"coupling_eV_per_u½Å": 0.021, "coupling_taken_at": "Mg_Hf(+1)", "Sommerfeld_factor_at_300_K": 1.0, "coefficient_at_300_K_cm³_per_s": 1.4e-08, "cross_section_cm²": {"150 K": 1.9e-15, "450 K": 1.9e-15}, "its_activation_energy_near_300_K_eV": 0.0}}, "agreement_between_methods": {"the_level_lies": {"in the gap's lower half": "HSE06, DD-r²SCAN, HISS and r²SCAN"}, "the_lower_barrier_on_the_curves_is": {"the hole's": "HSE06, DD-r²SCAN, HISS and r²SCAN"}, "the_electron's_capture_is": {"inverted": "HSE06, DD-r²SCAN, HISS and r²SCAN"}, "the_hole's_capture_is": {"not inverted": "HSE06, DD-r²SCAN, HISS and r²SCAN"}, "range_of_λ_among_the_hybrids_as_percent_of_its_mean": 15}, "atoms_in_HSE06": {"orbital_that_takes_the_carrier": "By Löwdin's projections at x = 0.5 and one k-point, which can make like atoms differ, it has 63% on O7 (mostly p), 10% on O12 (mostly p) and 7% on O1 (mostly p), and 3% on the half of the atoms that is furthest from the defect.", "bonds_and_near_distances_that_change_most_Å_from_+1_to_0": ["O7–Zr4 2.159 → 1.989", "O6–Mg1 2.266 → 2.435", "Zr3–O7 2.215 → 2.051", "Hf1–O1 3.099 → 2.946", "O13–Zr4 2.164 → 2.295", "O7–Mg1 2.288 → 2.165"], "columns": "atom | place at x = 0, in Å from the defect's middle | move to x = 1, in Å | moments at x = 0 and 1, in μB | Bader charges likewise", "nearest_atoms": ["O1 | 0.37 -0.50 0.51 | -0.06 -0.15 -0.09 | 0.07 0.00 | -0.70 -0.72", "Mg1 | 0.53 0.82 -1.02 | 0.04 0.07 0.16 | 0.00 0.00 | 1.77 1.77", "O2 | 1.77 -0.76 0.64 | -0.05 -0.04 -0.02 | 0.00 0.00 | -0.77 -0.79", "O3 | -0.48 2.39 -1.60 | 0.01 -0.01 0.01 | 0.00 0.00 | -1.41 -1.42", "O4 | 2.22 1.78 -1.62 | 0.03 -0.01 0.04 | 0.01 0.00 | -1.40 -1.41", "O5 | 1.61 -0.73 -2.01 | 0.01 0.01 0.00 | 0.00 0.00 | -1.42 -1.41", "Zr1 | 0.33 -1.96 2.07 | -0.01 0.00 -0.01 | 0.00 0.00 | 2.72 2.71", "O6 | -1.16 -0.39 -1.92 | -0.01 -0.02 -0.02 | 0.00 0.00 | -1.41 -1.39", "O7 | 1.14 1.74 0.99 | -0.03 -0.02 0.09 | 0.76 0.00 | -0.88 -1.37", "O8 | -3.20 -0.51 0.51 | -0.01 -0.01 0.01 | 0.00 0.00 | -1.39 -1.39", "Hf1 | -2.15 -1.79 -0.76 | 0.00 0.00 0.00 | 0.00 0.00 | 2.76 2.76", "Zr2 | -2.50 0.81 1.95 | -0.01 0.00 0.00 | 0.00 0.00 | 2.73 2.72", "O9 | -1.51 -2.62 1.07 | -0.02 -0.02 0.01 | 0.00 0.00 | -1.38 -1.38", "O10 | -1.11 -0.40 2.95 | -0.01 0.00 0.00 | 0.00 0.00 | -1.40 -1.40", "Zr3 | 2.87 0.71 1.89 | -0.10 0.08 -0.07 | 0.00 0.00 | 2.74 2.74", "O11 | -3.06 1.71 -1.51 | 0.00 0.01 0.01 | 0.00 0.00 | -1.37 -1.37", "Zr4 | 0.11 3.46 1.81 | 0.07 -0.12 -0.03 | 0.01 0.00 | 2.74 2.73", "O12 | 3.55 2.37 1.02 | 0.12 0.03 0.01 | 0.08 0.00 | -1.32 -1.36", "O13 | -1.12 4.73 3.06 | 0.00 0.00 0.01 | 0.00 0.00 | -1.39 -1.39"]}, "curves_in_HSE06": {"columns": "x | Q in u½Å | the cell's energy in eV above its own minimum, of Mg_Hf(+1) | of Mg_Hf(0). Brackets mark a point that the curve leaves out, as one charge's electrons are changing their state there or before it, and a dash one that wasn't obtained.", "points": ["-1.54 | -4.30 | 2.604 | 7.101", "-1.13 | -3.17 | 1.403 | 5.143", "-0.37 | -1.02 | 0.144 | 2.219", "0.00 | 0.00 | 0.000 | 1.225", "0.25 | 0.70 | 0.066 | 0.704", "0.50 | 1.40 | 0.258 | 0.321", "0.75 | 2.10 | 0.557 | 0.082", "1.00 | 2.79 | (0.845) | 0.000", "1.33 | 3.71 | (1.020) | 0.151", "1.65 | 4.61 | (1.477) | 0.615", "1.97 | 5.50 | – | 1.416", "2.29 | 6.40 | – | 2.619"]}, "host_crystal": {"primitive_cell_Å": ["0.0000 5.0511 0.0000", "-0.0077 0.0000 5.0781", "5.2654 0.0000 -0.0080"], "supercell_matrix": [[-2, 1, -1], [1, -2, -1], [-1, -2, 1]], "nearest_image_Å": 12.5, "means_over_directions_in_r²SCAN": {"optical_permittivity": 4.88, "static_permittivity": 23.6, "mean_longitudinal_optical_phonon_meV": 83}, "masses_of_one_band_and_valley_in_HSE06": {"electron": {"density_of_states": 1.8, "harmonic_mean": 1.8}, "hole": {"density_of_states": 2.5, "harmonic_mean": 1.7}}}, "notes_on_the_results": {"notes_with_values_in_HSE06_unless_they_name_another_method": ["The search for starts, in HSE06 or r²SCAN, met a state well under its own lowest Mg_Hf(+1), at this charge or another, in which the host had rearranged further or another defect had formed. That state wasn't taken as a start.", "This Mg_Hf(0) lies 0.73 eV above the lowest that was found at that charge, and so is metastable. The level between the two charges' lowest states is at 0.08 eV from the valence band's edge.", "The search for starts, in HSE06 or r²SCAN, met a state a little under its own lowest Mg_Hf(0), at this charge or another, in which the host had rearranged further or another defect had formed. That state wasn't taken as a start."]}, "run_times": ["HSE06 relaxation and search for lower electronic states in our DFT code, 3 runs (144 atoms): 25 to 34 s each on one H200.", "HSE06 in our DFT code: both charges' relaxations, the points of both curves, and the searches for lower electronic states (144 atoms): 202 s on one H200.", "HSE06 relaxation of the perfect supercell, and band edges in the primitive cell, in our DFT code (144 atoms): 24 s on one H200.", "HSE06 electron–phonon couplings with the band edges in our DFT code (144 atoms): 132 s on one H200.", "DD-r²SCAN in our DFT code: both charges' relaxations, the points of both curves, and the searches for lower electronic states (144 atoms): 276 s on one H200.", "DD-r²SCAN relaxation of the perfect supercell, and band edges in the primitive cell, in our DFT code (144 atoms): 24 s on one H200.", "HISS in our DFT code: both charges' relaxations, the points of both curves, and the searches for lower electronic states (144 atoms): 280 s on one H200.", "HISS relaxation of the perfect supercell, and band edges in the primitive cell, in our DFT code (144 atoms): 34 s on one H200.", "r²SCAN in our DFT code: both charges' relaxations, the points of both curves, and the searches for lower electronic states (144 atoms): 1,588 s on 32 vCPUs (Intel Xeon).", "r²SCAN relaxation of the perfect supercell, and band edges in the primitive cell, in our DFT code (144 atoms): 17 s on 32 vCPUs (AMD EPYC)."]}